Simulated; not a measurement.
{"material": "amorphous Hf₅₈Al₁₇Sc₁₅Mg₁₀ oxide", "family": "amorphous high-κ oxides", "design": {"base": "Hf", "second": "Mg", "second_percent": 10, "third": "Al", "third_percent": 17, "fourth": "Sc", "fourth_percent": 15, "nitrogen": 0}, "nominal_atomic_percent": {"Al": 6.2, "Hf": 21.17, "Mg": 3.65, "O": 63.5, "Sc": 5.47}, "method": "One cell of this glass, which learned potentials quenched from the melt and DFT then relaxed. One cell's values scatter about the glass's. Springs kept the hot anions from pairing. So fast a quench leaves more disorder than a real glass has, and the composition may really crystallise or unmix. VASP then calculated the cells in r²SCAN+rVV10 at one k-point, without spin. A cell counts as relaxed if no force is over 0.15 eV/Å. A learned potential proposes how the ions follow a strain or a field, and directions in which it slides are pinned. That can leave one cell's modulus a fifth too high. The moduli are Voigt's averages, an upper bound. Neighbours are counted within 1.32 times the cation's usual distance to its three nearest anions, and their means are over the cations. The mean bond length averages each kind of bond's median. The formation energy is from the elements' crystals and molecules, whose runs had their own cutoff and k-meshes, with no correction. The electrons' responses are plain r²SCAN's. The spectrum is of independent electrons on a finer mesh, with the empty bands raised by HSE06's shift. Tauc's line is fitted where α is 30,000 to 200,000 per cm, and no gap is given where it ends well below the cells' lowest transitions. The index is at 633 nm, from ε∞ in a finite field, with that spectrum's dispersion.", "check_against_measurements": {"summary": "Against measurements on dense films and bulk glasses of oxides and oxynitrides, this method's mean error, and its root-mean-square error in a change, were: density 1% low and 5% (45 cases); Young's modulus 18% low and 21% (29 cases); index 1% high and 3% (34 cases); dielectric constant κ 3% low and 37% (76 cases); Tauc gap 13% low and 23% (31 cases, and 1 with no value). Over amorphous materials of all sorts, they were 1% high and 2% for 50 bond lengths, and 1% high and 13% for 53 coordination numbers. No formation energy or thermal conductivity was compared.", "properties": {"density": {"bar": "met", "least_change_taken_as_resolved": "12%"}, "Young's modulus": {"bar": "missed, with an error in a change of 21% (23% among films), against a bar of 11% and 64% for predicting no change", "least_change_taken_as_resolved": "26%"}, "refractive index": {"bar": "missed, with an error in a change of 4.1% among films, against a bar of 3.5% and 19% for predicting no change", "least_change_taken_as_resolved": "7%"}, "dielectric constant κ": {"bar": "missed, with an error in a change of 37% (45% among films), against a bar of 15% and 90% for predicting no change", "least_change_taken_as_resolved": "57%"}, "Tauc gap": {"bar": "missed, with an error in a change of 23%, against a bar of 9% and 39% for predicting no change", "least_change_taken_as_resolved": "26%"}, "mean bond length": {"bar": "missed, with an error in a change of 2.7% among films, against a bar of 2% and 22% for predicting no change", "least_change_taken_as_resolved": "4%"}, "mean coordination number": {"bar": "missed, with an error in a change of 13% (15% among films), against a bar of 10% and 69% for predicting no change", "least_change_taken_as_resolved": "17%"}}}, "atoms_in_the_cell": {"Al": 6, "Hf": 21, "Mg": 4, "O": 64, "Sc": 6}, "density_g_per_cm3": 7.393, "mean_coordination": 5.946, "mean_bond_length_angstrom": 2.068, "formation_energy_ev_per_atom": -3.573, "static_dielectric_constant": 21.635, "refractive_index": 2.018, "tauc_gap_ev": 5.446, "electronic_dielectric_constant": 3.962, "hse06_gap_between_levels_at_gamma_ev": 5.328, "failures": ["It gave no elastic constants. They came out unstable, which this method's noise can cause."], "structure_from_the_learned_potential": {"cubic_cell_side_angstrom": 10.577, "positions_angstrom": {"Al": [[6.114, 2.091, 4.234], [10.0, 2.428, 8.441], [6.085, 9.005, 0.245], [9.965, 5.314, 2.868], [0.326, 0.789, 5.998], [1.426, 2.059, 0.283]], "Hf": [[0.197, 10.311, 2.764], [4.401, 0.853, 9.309], [9.553, 2.585, 1.786], [7.203, 3.363, 9.421], [5.073, 9.421, 3.65], [5.574, 6.332, 8.838], [3.622, 0.657, 6.363], [2.442, 3.776, 7.179], [7.818, 6.025, 0.782], [0.474, 6.298, 5.847], [6.715, 0.946, 1.52], [4.125, 2.811, 2.034], [9.406, 3.595, 5.347], [8.15, 10.458, 4.5], [8.286, 7.429, 3.732], [8.925, 0.258, 10.072], [2.748, 5.468, 0.592], [2.719, 9.164, 0.635], [5.497, 3.987, 6.513], [9.188, 8.658, 7.431], [10.491, 5.311, 8.743]], "Mg": [[1.292, 10.334, 8.783], [7.754, 6.097, 6.498], [4.047, 6.54, 5.753], [5.852, 8.88, 6.679]], "O": [[3.961, 6.35, 9.991], [7.858, 2.343, 0.485], [3.556, 4.586, 5.383], [5.2, 1.834, 0.372], [4.18, 9.58, 5.399], [5.912, 2.519, 8.193], [4.219, 4.697, 7.86], [8.755, 4.507, 1.744], [9.949, 2.164, 6.671], [6.803, 4.971, 7.877], [9.056, 9.196, 3.239], [7.303, 7.735, 7.537], [6.319, 0.447, 5.021], [1.907, 1.531, 5.922], [6.403, 4.867, 10.47], [0.942, 4.203, 5.654], [6.848, 8.602, 4.582], [6.029, 5.657, 5.414], [6.837, 6.559, 2.532], [9.449, 9.06, 9.462], [0.677, 9.348, 1.102], [10.377, 3.576, 3.459], [4.495, 9.461, 10.244], [3.461, 9.395, 2.474], [8.877, 5.479, 4.315], [1.744, 5.67, 7.593], [6.942, 10.428, 10.242], [8.211, 10.223, 6.486], [1.256, 9.311, 4.013], [0.119, 3.282, 0.429], [0.938, 6.011, 3.677], [4.54, 7.47, 7.447], [9.016, 0.468, 1.471], [6.554, 7.439, 10.317], [5.43, 0.036, 7.669], [4.862, 2.242, 5.683], [1.697, 8.446, 9.549], [5.687, 3.556, 3.221], [0.188, 10.03, 7.124], [4.359, 7.346, 3.908], [2.561, 0.609, 10.396], [3.596, 4.901, 2.415], [0.026, 7.238, 7.731], [9.142, 6.41, 9.916], [2.931, 9.955, 7.8], [7.676, 1.615, 3.261], [2.283, 7.276, 1.483], [2.791, 2.448, 3.321], [3.348, 2.02, 8.059], [8.332, 1.499, 8.568], [6.353, 9.494, 1.937], [9.052, 3.856, 8.965], [0.809, 1.418, 1.88], [9.984, 0.818, 4.474], [0.162, 1.178, 9.544], [0.911, 3.457, 8.437], [5.148, 1.074, 2.894], [9.487, 6.905, 2.002], [2.787, 3.328, 0.484], [7.386, 2.956, 5.639], [2.194, 7.358, 5.722], [0.978, 5.819, 10.369], [9.47, 5.073, 6.756], [9.328, 7.609, 5.564]], "Sc": [[2.326, 7.775, 3.537], [2.087, 4.104, 3.965], [5.357, 5.563, 3.445], [2.501, 7.892, 7.77], [6.937, 1.206, 7.01], [0.067, 7.643, 0.161]]}}, "structure_relaxed_by_dft": {"cubic_cell_side_angstrom": 10.599, "positions_angstrom": {"Al": [[6.142, 2.09, 4.261], [9.999, 2.437, 8.454], [6.098, 9.053, 0.217], [9.984, 5.317, 2.872], [0.316, 0.828, 6.03], [1.431, 2.082, 0.284]], "Hf": [[0.176, 10.338, 2.749], [4.47, 0.919, 9.35], [9.575, 2.615, 1.77], [7.225, 3.365, 9.441], [5.108, 9.422, 3.641], [5.582, 6.32, 8.872], [3.604, 0.632, 6.39], [2.425, 3.755, 7.197], [7.853, 6.074, 0.777], [0.469, 6.31, 5.846], [6.754, 0.958, 1.543], [4.143, 2.815, 2.066], [9.413, 3.62, 5.357], [8.177, 10.463, 4.549], [8.34, 7.463, 3.731], [8.944, 0.261, 10.079], [2.751, 5.477, 0.619], [2.729, 9.221, 0.621], [5.478, 3.977, 6.531], [9.207, 8.665, 7.457], [10.507, 5.322, 8.744]], "Mg": [[1.293, 10.36, 8.797], [7.729, 6.088, 6.518], [4.053, 6.533, 5.756], [5.837, 8.879, 6.718]], "O": [[4.014, 6.343, 10.082], [7.878, 2.363, 0.492], [3.54, 4.558, 5.434], [5.224, 1.87, 0.418], [4.228, 9.614, 5.388], [5.891, 2.473, 8.273], [4.211, 4.663, 7.912], [8.772, 4.534, 1.742], [9.94, 2.186, 6.683], [6.794, 4.946, 7.892], [9.063, 9.242, 3.218], [7.318, 7.733, 7.542], [6.357, 0.458, 5.047], [1.899, 1.58, 5.956], [6.466, 4.895, 10.489], [0.907, 4.208, 5.662], [6.884, 8.621, 4.582], [6.013, 5.652, 5.431], [6.882, 6.588, 2.541], [9.466, 9.082, 9.476], [0.686, 9.407, 1.068], [10.362, 3.571, 3.473], [4.507, 9.52, 10.246], [3.506, 9.368, 2.453], [8.918, 5.506, 4.334], [1.727, 5.655, 7.573], [6.943, 10.493, 10.244], [8.192, 10.223, 6.544], [1.262, 9.291, 3.949], [0.146, 3.344, 0.438], [0.95, 5.982, 3.657], [4.532, 7.447, 7.475], [9.032, 0.486, 1.454], [6.576, 7.478, 10.327], [5.395, 0.026, 7.681], [4.881, 2.216, 5.717], [1.726, 8.467, 9.568], [5.699, 3.559, 3.269], [0.14, 10.095, 7.159], [4.389, 7.342, 3.911], [2.573, 0.632, 10.401], [3.611, 4.905, 2.447], [0.074, 7.28, 7.722], [9.205, 6.439, 9.939], [2.847, 9.905, 7.71], [7.714, 1.608, 3.29], [2.226, 7.301, 1.46], [2.788, 2.441, 3.333], [3.342, 1.983, 8.076], [8.339, 1.524, 8.586], [6.367, 9.525, 1.917], [9.071, 3.871, 8.991], [0.792, 1.433, 1.866], [10.021, 0.783, 4.501], [0.152, 1.202, 9.573], [0.893, 3.452, 8.444], [5.178, 1.081, 2.923], [9.531, 6.925, 2.014], [2.803, 3.335, 0.504], [7.378, 2.97, 5.678], [2.205, 7.342, 5.697], [1.04, 5.842, 10.318], [9.47, 5.113, 6.775], [9.372, 7.66, 5.561]], "Sc": [[2.346, 7.765, 3.522], [2.086, 4.096, 3.998], [5.399, 5.58, 3.44], [2.468, 7.887, 7.769], [6.922, 1.194, 7.031], [0.134, 7.646, 0.179]]}}, "run_times": ["melt and quench on the learned potential PET-MAD-S 1.6 (with VASP's single points, to correct its pressure), 6 runs (99 to 104 atoms): 6,159 to 8,494 s each on 4 vCPUs (AMD EPYC).", "r²SCAN+rVV10 relaxation in VASP, 6 runs (99 to 104 atoms): 319 to 864 s each on 16 vCPUs (AMD EPYC, Intel Xeon).", "r²SCAN response to a field in VASP, 4 runs (99 to 104 atoms): 1,810 to 2,814 s each on 16 vCPUs (AMD EPYC).", "r²SCAN+rVV10 force constants in VASP, 4 runs (99 to 104 atoms): 780 to 972 s each on 16 vCPUs (AMD EPYC).", "r²SCAN+rVV10 elastic constants in VASP, with no result: 1,276 s on 16 vCPUs (Intel Xeon).", "HSE06 levels in VASP, 4 runs (99 to 104 atoms): 281 to 339 s each on 16 vCPUs (AMD EPYC, Intel Xeon).", "r²SCAN optical spectrum in VASP, 4 runs (99 to 104 atoms): 673 to 1,054 s each on 16 vCPUs (AMD EPYC, Intel Xeon).", "r²SCAN+rVV10 elastic constants in VASP, 5 runs (99 to 104 atoms): 1,429 to 4,394 s each on 16 vCPUs (AMD EPYC, Intel Xeon)."]}